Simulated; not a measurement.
{"formula": "YAu2", "space_group": "I4/mmm", "property": "relaxed structure and ground state", "method": {"name": "r²SCAN+rVV10", "program": "dft", "spin_orbit_shift_from": {"band gap": "r²SCAN+rVV10+SOC", "formation energy": "r²SCAN+rVV10+SOC"}, "in_general": "The crystal is relaxed with density functional theory in a plane-wave PAW code, using r²SCAN+rVV10, with spin. That is r²SCAN, a meta-GGA functional, with the nonlocal rVV10 term for dispersion forces. DFT starts from a learned potential's guess (PET-MAD or PET-OMat) where that lies near the starting structure, and from the starting structure too where the guess goes far. A few collinear magnetic orders are tried wherever a moment survives, and the relaxation keeps the starting symmetry unless such an order lowers it. All this is at 0 K, for perfectly ordered crystals, without zero-point energy, spin–orbit coupling or a Hubbard U."}, "structure": {"cell": {"a": 3.702, "c": 8.987}, "sites": [["Y", "2a", 0, 0, 0], ["Au", "4e", 0, 0, 0.3341]], "relaxed_in": "r²SCAN+rVV10", "starting_structure": "a calculated one from the Materials Project", "before_relaxation": {"space_group": "I4/mmm", "cell": {"a": 3.723, "c": 9.031}, "sites": [["Y", "2a", 0, 0, 0], ["Au", "4e", 0, 0, 0.3349]]}}, "values": {"volume_Å3_per_atom": 20.52, "density_g_per_cm3": 13.02, "formation_energy_eV_per_atom": -0.907, "cohesive_energy_eV_per_atom": 4.9, "band_gap_eV": 0.0, "formation_energy_with_spin_orbit_eV_per_atom": -0.914, "band_gap_with_spin_orbit_eV": 0.0, "magnetic_order": "none"}, "notes_on_the_results": {"notes": ["Relaxed YAu₂: space group I4/mmm, 3 atoms in the primitive cell, 20.52 Å³ per atom, 13.02 g/cm³", "Neighbours: Y has 10 Au (2 at 3.00 and 8 at 3.01 Å). Au has 5 Au (1 at 2.98 and 4 at 3.02 Å) and 5 Y (1 at 3.00 and 4 at 3.01 Å). The shortest Y–Y distance is 3.70 Å.", "Formation energy: −0.907 eV per atom, from hcp Y (space group P6_3/mmc, ferromagnetic in r²SCAN+rVV10, unlike the real metal; the moments lower it by about 40 meV per atom) and fcc Au (space group Fm-3m).", "Magnetism: no moments. No lower state came from starting with parallel spins.", "Band gap (r²SCAN+rVV10): none, so it is a metal. The density of states at the Fermi level, averaged over about 0.1 eV, is 0.34 per eV per atom.", "In r²SCAN+rVV10 it is a metal with spin–orbit coupling and without it. The coupling hardly changes the density of states at the Fermi level, though the value then rounds to 0.35.", "In r²SCAN+rVV10 the coupling lowers the formation energy by 0.007 eV per atom, to −0.914."]}, "run_times": {"this_calculation": ["r²SCAN+rVV10 single point, 4 runs (3 atoms): from 4 s (147 k-points, spin-polarised) to 5 s (512 k-points, light settings) on 4 vCPUs (AMD EPYC), summing to 17 s.", "r²SCAN+rVV10 relaxation (3 atoms, 576 k-points, 7 steps): 6 s on 4 vCPUs (AMD EPYC).", "r²SCAN+rVV10 relaxation (3 atoms, 3,888 k-points, 4 steps): 21 s on 16 vCPUs (Intel Xeon).", "r²SCAN+rVV10 single point with band energies (3 atoms, 864 k-points, bands at 336 k-points): 6 s on 4 vCPUs (AMD EPYC).", "r²SCAN+rVV10 single point with density of states (3 atoms, 3,087 k-points): 7 s on 4 vCPUs (AMD EPYC).", "r²SCAN+rVV10+SOC single point with density of states (3 atoms, 3,087 k-points): 15 s on 16 vCPUs (AMD EPYC).", "Together these used 12 vCPU-minutes."]}}